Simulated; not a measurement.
{"formula": "Ba2Cu2PtO6", "space_group": "Cm", "property": "orbital make-up of the electronic states", "method": {"name": "r²SCAN+U (U = 3 eV on Cu), with Löwdin's projections of the states", "program": "our DFT code", "known_error": "In our tests on eleven compounds of Cr to Ni, VASP's U, which acts on other orbitals than our DFT code's, gave the d states 1 to 9 points more of the valence edge, in one made the lowest empty state another band's, and moved the d states' centre up by up to 0.4 eV and the anion's p down by up to 0.6 in the five where those were compared, while another choice of orbitals often changes a share by 10 to 60% of itself."}, "notes": ["Our DFT code projects the states on free atoms' orbitals, made orthogonal by Löwdin's method, and our own script averages over energy, so counts and shares are approximate.", "A shell's centre is the mean energy of the middle 80% of its filled states, over all its element's atoms, and its marks are the means around their 10% and 90% points. Its count includes its share of the bonds, so a formally empty shell has one too.", "What a shell has below the lowest energy that is counted, as in the 2s bands of N, O and F, is left out, so its count can be short.", "Energies are from the valence-band top, and states are counted down to −12 eV, or −17 for Ba 5p. A shell may have gaps between its marks, so its centre is a mean and needn't be a level. Weight in a distant band can pull a mark far out, and the centre too.", "The U lowers the filled states of the shell that it acts on and raises the empty ones, so these figures depend on its size.", "The shares of the highest filled and the lowest empty state are means over any states that are degenerate with them. Those within 0.3 eV can differ, since a flatter band nearby can outweigh that state.", "The rest of the states lies in shells that aren't named, such as most elements' outer s, or in no orbital, as between the atoms. Most metals' empty p shells aren't projected on, so their neighbours' counts and shares take in part of that weight.", "The empty d shell of Ba is projected on for the shares, and not for the counts.", "The d shell of Ba is wide enough to take in part of the neighbours' states, so its weight in the filled states can be too high.", "These states are calculated without spin–orbit coupling, which would split Ba 5p and Pt 5d.", "The remaining notes are on the crystal's structure and ground state.", "The crystal's structure is within 0.1 Å of space group C2/m.", "In our tests on ten oxides and oxychlorides of divalent Cu, the gap in r²SCAN with a U missed measured ones by 0.4 eV on average, and was from 1.0 too narrow to 0.4 too wide.", "With spin–orbit coupling a gap in r²SCAN+U is usually too narrow, so it needn't be nearer the real one than the gap without.", "r²SCAN+U can choose the wrong magnetic order, or give one to a crystal that really has none.", "Where Cu is beyond divalent, the gap and the moments can be false: r²SCAN with a U gave both to LaCuO₃, whose films are paramagnetic metals (Wang et al., arXiv:2504.07369, 2025).", "With a U, an order of the d orbitals can distort a crystal far more than it really does."], "caution": "The crystal's structure or ground state is in some doubt; see the notes after the results.", "values": {"filled_shells": {"Ba 5p": {"electrons_per_atom": 5.9, "centre_eV": -11.66, "lower_mark_eV": -11.9, "upper_mark_eV": -10.7}, "Cu 3d": {"electrons_per_atom": 9.3, "centre_eV": -3.89, "lower_mark_eV": -5.8, "upper_mark_eV": -1.6}, "Pt 5d": {"electrons_per_atom": 7.5, "centre_eV": -3.86, "lower_mark_eV": -6.7, "upper_mark_eV": -0.4}, "O 2p": {"electrons_per_atom": 5.1, "centre_eV": -3.11, "lower_mark_eV": -6.3, "upper_mark_eV": -0.7}}, "shares_within_0.3_eV_of_the_valence_band_top_percent": {"O 2p": 56, "Pt 5d": 25, "Cu 3d": 14, "Ba 5d": 3, "the rest": 3}, "shares_within_0.3_eV_of_the_conduction_band_bottom_percent": {"Cu 3d": 44, "O 2p": 41, "Pt 5d": 8, "Ba 5d": 2, "the rest": 4}, "shares_of_the_highest_filled_state_percent": {"O 2p": 57, "Pt 5d": 23, "Cu 3d": 13, "Ba 5d": 3, "the rest": 3}, "shares_of_the_lowest_empty_state_percent": {"Cu 3d": 44, "O 2p": 40, "Pt 5d": 10, "Ba 5d": 2, "the rest": 4}}, "structure": {"cell": {"a": 10.114, "b": 5.859, "c": 6.235, "beta": 120.88}, "sites": [["Ba", "2a", 0, 0, 0], ["Ba", "2a", 0.4375, 0, 0.3269], ["Cu", "2a", 0.6322, 0, 0.8928], ["Cu", "2a", 0.8057, 0, 0.4331], ["Pt", "2a", 0.2211, 0, 0.6635], ["O", "2a", 0.4498, 0, 0.8884], ["O", "2a", 0.9881, 0, 0.4278], ["O", "4b", 0.2129, 0.2255, 0.4152], ["O", "4b", 0.2338, 0.2298, 0.9159]], "relaxed_in": "r²SCAN+U (U = 3 eV on Cu)", "starting_structure": "a calculated one from the Alexandria database"}, "ground_state": {"method": "r²SCAN+U", "program": "our DFT code", "energy_above_hull_meV_per_atom": 121, "magnetic_order": "antiferromagnetic"}, "notes_on_the_results": {"notes": ["The highest energy at which Ba 5p holds most of the states is −11.36 eV, and the next band begins 4.20 eV above that.", "The remaining notes are on the crystal's structure and ground state.", "The crystal's relaxation began in space group R-3m with 11 atoms in the primitive cell, and didn't keep that symmetry.", "The electrons with a U may settle in several states, and this is the lowest that a search found in this cell."]}, "run_times": {"this_property": ["Our DFT code, r²SCAN+U single point with density of states, 2 runs (22 atoms, 108 k-points, 726-point k-mesh for the density of states, spin-polarised): 4.3 to 4.5 min each on 16 vCPUs (AMD EPYC).", "Of these, the runs added for the analysis of the shells (methods run: r²SCAN+U) used 71 vCPU-minutes.", "Of these, the runs added for the analysis of the band edges (methods run: r²SCAN+U) used 69 vCPU-minutes.", "A calculation may also rest on runs that weren't added for it."]}}